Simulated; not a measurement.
{"formula": "HfCo3B2", "space_group": "P6/mmm", "property": "electric field gradients and quadrupole couplings", "method": {"name": "r²SCAN", "program": "dft", "known_error": "In our tests on 74 crystals, 83 quadrupole couplings of various elements lay typically 10% from the measured ones, and within 25% four times in five, though small ones can be far off."}, "notes": ["The gradients are for atoms at rest. Vzz is the tensor's principal value of largest size. A coupling is the size of eQVzz/h, for the isotope's tabulated quadrupole moment Q (Stone, IAEA, INDC(NDS)-0833, 2021).", "Spin–orbit coupling is left out, which can move the gradients at and beside Hf. In our tests it moved some heavy elements' by next to nothing, and Bi's in Bi₂Se₃ by over half.", "The remaining notes are on the crystal's structure and ground state.", "A real form can lie above another if it is made at high pressure or temperature. DFT can also misrank two forms, as r²SCAN puts rutile above anatase, and hcp Co above bcc.", "r²SCAN puts the magnetic metals Cr, Fe and Co too low in energy beside many of their compounds, so one that has been made can seem unstable, most of all where that element is among its competing phases."], "caution": "Some of these results are doubtful; see the notes after them.", "structure": {"cell": {"a": 4.791, "c": 3.025}, "sites": [["Hf", "1a", 0, 0, 0], ["Co", "3g", 0.5, 0, 0.5], ["B", "2c", "1/3", "2/3", 0]], "relaxed_in": "r²SCAN", "starting_structure": "a measured one from the Crystallography Open Database"}, "values": {"sites": {"Hf": {"Vzz_1e21_V_per_m2": 4.6, "asymmetry": 0.0, "isotope": "177Hf", "quadrupole_coupling_size_MHz": 375, "highest_NQR_line_MHz": 80.3}, "Co": {"Vzz_1e21_V_per_m2": 2.87, "asymmetry": 0.51, "isotope": "59Co", "quadrupole_coupling_size_MHz": 29.2, "highest_NQR_line_MHz": 6.08}, "B": {"Vzz_1e21_V_per_m2": -0.73, "asymmetry": 0.0, "Vzz_axis": "along c", "isotope": "11B", "quadrupole_coupling_size_MHz": 0.719, "highest_NQR_line_MHz": 0.36}}}, "ground_state": {"method": "r²SCAN", "program": "dft", "energy_above_hull_meV_per_atom": 47, "magnetic_order": "none"}, "notes_on_the_results": {"notes": ["By Löwdin's projections, B's p orbital along the axis of Vzz holds 0.97 electrons, and the two across it 0.90 each on average. These counts move charge from anions to cations, so they compare only between sites with like neighbours, and to about 0.03 electron. In our tests an imbalance of under 0.2 electron followed the gradient poorly.", "At Hf and Co, a coarser mesh of k-points may change the gradient by up to a quarter, or by 0.04 × 10²¹ V/m² where it is small.", "The remaining notes are on the crystal's structure and ground state.", "Another structure of this formula, one from the Materials Project in space group R-3m, lies 15 meV per atom below the crystal."]}, "run_times": {"this_property": ["r²SCAN single point with electric field gradients, 2 runs (6 atoms): 13 s (3,549 k-points) and 24 s (7,803 k-points) on 4 vCPUs (AMD EPYC).", "r²SCAN single point (6 atoms, 1,936 k-points): 11 s on 4 vCPUs (AMD EPYC).", "Together these used 3.2 vCPU-minutes."]}}